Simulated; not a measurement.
{"formula": "Zr4CN", "space_group": "I4_1md", "property": "relaxed structure and formation energy", "method": {"name": "r²SCAN", "program": "dft", "known_error": "On alloys and other crystals with few anions or none in our tests, it missed measured formation enthalpies by 0.05 eV per atom and volumes by 1.5% on average. Its competing phases and elements may have used any of our builds. Put on one zero, their energies agreed within 0.13 meV per atom in nine of ten, but about one magnetic run in fifty ended in another state."}, "notes": ["A learned potential took the relaxation's first steps, and DFT finished it. No distortion of lower symmetry was looked for, except any that an order of spins or orbitals brings, so the crystal may be unstable against one.", "The hull is built from a list of measured and predicted phases of these elements, in the same method. Most of those were relaxed by a learned potential and then loosely by DFT, which in a few left the potential's cell as it was.", "In our tests the cohesive energies of 22 transition metals missed by 0.4 eV per atom on average, and a compound carries its elements' errors in proportion.", "The states at the Fermi level are averaged over about 0.1 eV.", "A label such as Zr1 counts that element's sites, in the structure's order.", "The formation energy is relative to ω-Zr (lower in r²SCAN than its usual form), graphite and N₂ molecules.", "Our list of phases has no other structure of this formula, so none was compared."], "structure": {"cell": {"a": 7.719, "c": 6.709}, "sites": [["Zr", "8b", 0, 0.2016, 0], ["Zr", "8b", 0, 0.2035, 0.4925], ["C", "4a", 0, 0, 0.7421], ["N", "4a", 0, 0, 0.2507]], "relaxed_in": "r²SCAN", "before_relaxation": {"source": "a calculated one from the Alexandria database", "space_group": "I4_1md", "cell": {"a": 7.75, "c": 6.728}, "sites": [["Zr", "8b", 0, 0.2018, 0], ["Zr", "8b", 0, 0.2032, 0.494], ["C", "4a", 0, 0, 0.7437], ["N", "4a", 0, 0, 0.2507]]}}, "values": {"formation_energy_eV_per_atom": -1.04, "energy_above_hull_meV_per_atom": 33, "cohesive_energy_eV_per_atom": 6.9, "band_gap_eV": 0.0, "states_at_fermi_level_per_eV_per_atom": 0.62, "unenhanced_sommerfeld_coefficient_mJ_per_K2_per_mol_of_atoms": 1.46, "density_g_per_cm3": 6.5, "volume_Å3_per_atom": 16.65, "magnetic_order": "none", "dimensions_of_bonding": 3, "is_polar": true, "nearest_neighbours_Å": {"Zr–N": 2.26, "Zr–C": 2.3}, "neighbours": {"Zr1": "1 N at 2.29 Å, 2 C at 2.30 and 2.33 Å and 11 Zr at 3.11 to 3.40 Å", "Zr2": "2 N at 2.26 and 2.29 Å, 1 C at 2.30 Å and 11 Zr at 3.14 to 3.40 Å", "C": "6 Zr (4 at 2.30 and 2 at 2.33 Å) [CZr₆ octahedron, angles 84 to 95°]", "N": "6 Zr (2 at 2.26 and 4 at 2.29 Å) [NZr₆ octahedron, angles 86 to 93°]"}, "lowest_mixture_of_other_formulas": [{"formula": "Zr6C3N", "space_group": "C2/m", "share_of_atoms": 0.556, "formation_energy_eV_per_atom": -1.103, "structure_is_from": "our own calculations"}, {"formula": "Zr4N", "space_group": "Cmce", "share_of_atoms": 0.278, "formation_energy_eV_per_atom": -0.83, "structure_is_from": "Alexandria"}, {"formula": "Zr2N", "space_group": "P4_2/mnm", "share_of_atoms": 0.167, "formation_energy_eV_per_atom": -1.38, "structure_is_from": "the Materials Project"}], "energy_above_that_mixture_meV_per_atom": 33}, "notes_on_the_results": {"notes": ["Through its 2 C and 1 N, Zr1 shares an edge with 1 Zr, and corners with 13 Zr (Zr–N/C–Zr 89 to 179°). Through its 1 C and 2 N, Zr2 shares an edge with 1 Zr, and corners with 13 Zr (Zr–N/C–Zr 89 to 179°).", "The relaxed crystal is itself among the listed phases, one from Alexandria.", "No lower state came from starting with parallel spins."]}, "run_times": {"relaxation_and_ground_state": ["The learned potential PET-MAD, first guess at the structure, which DFT may not use (12 atoms): 9 s on 4 vCPUs (AMD EPYC).", "r²SCAN single point, 5 runs (12 atoms): from 11 s (192 k-points, light settings) to 38 s (8×8×8 k-mesh) on 4 vCPUs, summing to 1.9 min.", "r²SCAN relaxation (12 atoms, 192 k-points, 5 steps): 18 s on 16 vCPUs (Intel Xeon).", "r²SCAN single point with band energies (12 atoms, 6×6×6 k-mesh, bands at 106 k-points): 13 s on 16 vCPUs (AMD EPYC).", "Together these used 17 vCPU-minutes."]}}